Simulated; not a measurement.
{"property": "formation energy and charge levels of a defect in a 2D semiconductor or insulator", "host": "monolayer h-BN (honeycomb)", "formula": "BN", "defect": "H on a site of N beside a vacancy on a site of N", "symbol": "H_N–v_N", "series": ["Atoms on a site of N, beside a vacancy on a site of N, in monolayer h-BN, with what is put in changing", "Monolayers with H on the site of an anion beside a vacancy on the site of an anion, with the host changing"], "method": "Plane-wave PAW DFT in our DFT code, on a free-standing monolayer that repeats only in its plane, with no symmetry and no vibrations. r²SCAN+rVV10 made 79 rough relaxations in a cell of 50 sites at one k-point, from different sites, remade bonds, random moves and net spins, and from the lowest neutral shapes among 120 relaxations in a learned potential. The search had no starts from the learned potential PET-MAD. In 3,051 other cases its starts gave a neutral form over 0.1 eV (4% of a typical gap) below the other first starts' in 1.0%, and such a form of another defect in 2.4%. That test covered only neutral states. r²SCAN+rVV10 relaxed the lowest few at each charge in the main cell of 162 sites at Γ, and HSE06, which has no dispersion here, relaxed the lowest few of those, and each charge's shape at the next. r²SCAN+rVV10 also tried HSE06's lowest. rev-vdW-DF2 relaxed only r²SCAN+rVV10's lowest, or failing that HSE06's. Each of these three functionals has its own lattice, which is held. Forces were brought under 0.025 eV/Å. The charges from −2 to +2 were tried. The screened hybrid is a single point on HSE06's structure. It is r²SCAN with a share of exact exchange that follows the sheet's calculated screening, from 18% at short range to 100% at long range. Spin–orbit coupling is only in the values that name it, which are single points with any moment along the normal. Each listed charge's lowest state in the main cell was tested by our DFT code's search for lower electronic states. A charged cell is corrected to a lone defect by our own form of the dielectric-slab correction (after Komsa and others, Phys. Rev. X 4, 031044), with r²SCAN+rVV10's static polarisabilities and the far atoms' potentials.", "lab_check_and_known_error": "This kind missed its lab check for levels, sites and ionisation energies, and passed it for the type of doping. The levels were measured by tunnelling in Mo and W dichalcogenides on substrates, while these sheets are free, and are themselves uncertain by 0.1 to 0.35 eV. With spin–orbit shifts added, HSE06's one-electron levels missed 21 measured depths by 0.30 eV on average (14% of the gap, against a mark of 10%), mostly by being shallower, and ordered 87% of clearly different pairs rightly. Its charge transition levels missed 12 by 0.29 eV (15%), the screened hybrid's by 0.27 (14%), and both ordered only 55% rightly. HSE06 had the measured type of doping in 24 of 26 cases, and the site, shape or spin in 10 of 14, some of them measured on thicker crystals, and two hosts' ionisation energies missed by 3% on average. Before doubtful measurements were set aside those were 25 of 29, 10 of 15 and, for three hosts, 6%. No formation energy was checked against a measurement. In r²SCAN+rVV10, and mostly in Mo and W dichalcogenides, a cell about twice as large moved formation energies and levels by 0.02 eV on average (under 1% of the mean energy or gap), though a shallow carrier's can move by 0.2. In that functional VASP repeated 49 formation energies to 0.02 eV on average (0.7% of their mean size), and 99 levels to under 0.01 eV (0.3% of the gap). In 59 cases from across this kind, a search with three times the starts found an HSE06 state that was over 0.1 eV lower (4% of a typical gap) at 10 of 195 charges, by up to 0.85 eV, though at none in a Mo or W dichalcogenide.", "definitions": "A defect counts as named while its guests stay near their sites and no other atom leaves its own by most of a bond. Other defects of the same atoms, such as swaps, weren't searched in full. Charge transition levels are thermodynamic, between the lowest shapes and spins found at each charge, and include the weakly screened energy of charging a sheet in vacuum. Of the band gaps, only the screened hybrid's and G₀W₀'s have that energy too, so a level just beyond another method's edge (a negative depth) can be inside a free sheet's gap. The screened hybrid's depths can be a few tenths of an eV too large, as its gap is mostly wider than G₀W₀'s and lacks spin–orbit coupling. A substrate or a dielectric would narrow the gap, and make donors and acceptors shallower. A carrier spreads over the cell if its mean weight on the outer half of the atoms is over 60% of that on all. A charge that is only such a carrier isn't counted, and a method that doesn't hold a charge has no value for its levels. A defect that is positive at mid-gap acts as a donor, and one that is negative as an acceptor, while a neutral one may still be a deep trap. There two charges are given where a level lies within 0.1 eV, and a neutral defect's spread carrier counts as given up. The screening length is 2π times the in-plane polarisability. One-electron levels are Kohn–Sham eigenvalues above that method's valence band, aligned by the far atoms with no charge correction. They're among the ten bands on either side of the last filled one, less those that spread over the cell. Without spin or spin–orbit coupling each holds two electrons. HSE06's solid reservoirs have r²SCAN+rVV10's cells, which are scaled to its own minimum unless they hold layers, chains or molecules. In a limit that is rich in one of the host's elements, the monolayer sets the other's, and no further compound is considered. A method in which the monolayer is unstable against its elements has no such limits. Heights count from the bent sheet, and nearest atoms are in Å from the defect's middle, with z along the normal. Moments are Hirshfeld's. A small v is a vacancy.", "notes": ["The bottom of this sheet's conduction band is a weakly bound state near the vacuum level, so depths from it are less sure.", "H_N–v_N(+1) bends or strains the whole cell, so its energy depends on the cell's size.", "In HSE06 the level to the charge -2 lies well inside the conduction band, and isn't listed."], "host_values": {"lattice_constants_Å": {"HSE06": [2.495], "r²SCAN+rVV10": [2.499], "rev-vdW-DF2": [2.509]}, "bonds_in_HSE06_Å": {"B–N": [1.44]}, "band_gap_eV": {"HSE06": 5.67, "screened hybrid": 7.72, "r²SCAN+rVV10": 5.21, "rev-vdW-DF2": 4.36, "r²SCAN+rVV10 with spin–orbit coupling": 5.21, "G₀W₀ from r²SCAN, on HSE06's structure": 7.34}, "valence_band_from_the_vacuum_eV": {"HSE06": -6.57, "screened hybrid": -7.85, "r²SCAN+rVV10": -6.04, "rev-vdW-DF2": -5.97, "r²SCAN+rVV10 with spin–orbit coupling": -6.04}, "static_screening_length_in_r²SCAN+rVV10_Å": 8.6, "formation_energy_eV_per_formula_unit": {"HSE06": -2.67, "r²SCAN+rVV10": -2.69, "rev-vdW-DF2": -2.55}}, "formation_energy_when_neutral_eV": {"from H₂ gas and N₂ gas": {"HSE06": 12.07, "r²SCAN+rVV10": 12.15, "rev-vdW-DF2": 11.72}, "on the two limits": "They are lower bounds, since a guest's own compounds with the host's elements may form first, which can raise them by several eV.", "B-rich, with H from H₂ gas": {"HSE06": 6.73, "r²SCAN+rVV10": 6.78, "rev-vdW-DF2": 6.62}, "N-rich, with H from H₂ gas": {"HSE06": 12.07, "r²SCAN+rVV10": 12.15, "rev-vdW-DF2": 11.72}}, "energy_to_part_it_into_its_two_neutral_defects_eV": {"HSE06": 2.1, "r²SCAN+rVV10": 2.02, "rev-vdW-DF2": 1.94}, "charge_with_the_Fermi_level_at_mid_gap": {"HSE06": "0", "screened hybrid": "0", "r²SCAN+rVV10": "0", "rev-vdW-DF2": "0"}, "charges_stable_within_the_gap": {"HSE06": [1, 0, -1], "screened hybrid": [1, 0, -1]}, "charge_transition_levels": [{"transition": "(+2/+1)", "from_the_vacuum_eV": {"HSE06": -7.92, "screened hybrid": -7.9, "r²SCAN+rVV10": -7.71, "rev-vdW-DF2": -7.9, "r²SCAN+rVV10 with spin–orbit coupling": -7.71}, "above_the_valence_band_eV": {"HSE06": -1.35, "screened hybrid": -0.06, "r²SCAN+rVV10": -1.66, "rev-vdW-DF2": -1.93, "r²SCAN+rVV10 with spin–orbit coupling": -1.67}, "below_the_conduction_band_eV": {"HSE06": 7.02, "screened hybrid": 7.78, "r²SCAN+rVV10": 6.87, "rev-vdW-DF2": 6.29, "r²SCAN+rVV10 with spin–orbit coupling": 6.87}}, {"transition": "(+1/0)", "from_the_vacuum_eV": {"HSE06": -5.03, "screened hybrid": -5.14, "r²SCAN+rVV10": -5.09, "rev-vdW-DF2": -5.14, "r²SCAN+rVV10 with spin–orbit coupling": -5.09}, "above_the_valence_band_eV": {"HSE06": 1.54, "screened hybrid": 2.7, "r²SCAN+rVV10": 0.95, "rev-vdW-DF2": 0.84, "r²SCAN+rVV10 with spin–orbit coupling": 0.95}, "below_the_conduction_band_eV": {"HSE06": 4.13, "screened hybrid": 5.02, "r²SCAN+rVV10": 4.25, "rev-vdW-DF2": 3.53, "r²SCAN+rVV10 with spin–orbit coupling": 4.25}}, {"transition": "(0/-1)", "from_the_vacuum_eV": {"HSE06": -2.86, "screened hybrid": -2.86, "r²SCAN+rVV10": -2.79, "rev-vdW-DF2": -3.1, "r²SCAN+rVV10 with spin–orbit coupling": -2.79}, "above_the_valence_band_eV": {"HSE06": 3.71, "screened hybrid": 4.99, "r²SCAN+rVV10": 3.25, "rev-vdW-DF2": 2.87, "r²SCAN+rVV10 with spin–orbit coupling": 3.25}, "below_the_conduction_band_eV": {"HSE06": 1.96, "screened hybrid": 2.73, "r²SCAN+rVV10": 1.95, "rev-vdW-DF2": 1.49, "r²SCAN+rVV10 with spin–orbit coupling": 1.95}}], "agreement_of_the_methods": "HSE06, r²SCAN+rVV10 and rev-vdW-DF2 agree on the sign of the formation energy from the elements, and span 0.43 eV, or 4% of the largest. HSE06, screened hybrid, r²SCAN+rVV10 and rev-vdW-DF2 agree on its charge at mid-gap. From the vacuum, the 4 functionals' (+2/+1) levels span 0.21 eV, or 4% of HSE06's gap. From the vacuum, the 4 functionals' (+1/0) levels span 0.11 eV, or 2% of HSE06's gap. From the vacuum, the 4 functionals' (0/-1) levels span 0.31 eV, or 5% of HSE06's gap.", "states": [{"charge": 2, "method": "HSE06", "net_spin_μB": 1, "structure": "One B lies 0.80 Å sideways from a site of B, with 1 N at 1.43 Å and 1 B at 1.84 Å. One H lies 0.28 Å sideways from a site of N, with 2 B at 1.36 and 1.41 Å. A site of N is empty, and around it B–B is 2.65 Å, against 2.50 Å in the perfect sheet.", "largest_moments_μB": ["B 0.39", "B 0.21", "B 0.12", "N 0.07"], "Bader_charges_e": ["B +0.77", "H -0.63"], "one_electron_levels_in_the_gap_eV": {"HSE06": ["1.98: up, empty, 76% on B, 22% on N", "3.42: up, empty, 64% on B, 21% on N, 15% on H", "3.61: up, empty, 63% on B, 22% on H, 15% on N", "5.04: up, empty, 76% on B, 23% on N", "5.13: up, empty, 70% on B, 27% on N", "5.22: up, empty, 65% on B, 26% on N, 8% on H", "5.46: up, empty, 72% on B, 26% on N", "5.51 (×2): up, empty, 63% on B, 34% on N", "5.62: up, empty, 73% on B, 26% on N", "1.25: down, empty, 82% on B, 15% on N", "2.24: down, empty, 78% on B, 21% on N", "3.44: down, empty, 63% on B, 21% on N, 15% on H", "3.65: down, empty, 63% on B, 22% on H, 15% on N", "5.10: down, empty, 74% on B, 24% on N", "5.19: down, empty, 72% on B, 25% on N", "5.45 (×2): down, empty, 62% on B, 32% on N", "5.54: down, empty, 72% on B, 26% on N", "5.65: down, empty, 73% on B, 27% on N"], "r²SCAN+rVV10 with spin–orbit coupling": ["0.61: empty", "1.22: empty", "1.44: empty", "2.72 (×2): empty", "2.78: empty", "2.83: empty", "4.28: empty", "4.37: empty", "4.41: empty", "4.44: empty", "4.47: empty", "4.72 (×2): empty", "4.77: empty", "4.80: empty", "4.90 (×2): empty", "4.98 (×2): empty"]}, "charge_correction_eV": 3.48, "nearest_atoms": ["B -0.63 0.39 0.01", "H 1.21 -1.17 0.00", "N -1.44 -0.79 0.01", "B 0.92 1.68 0.00", "B 2.33 -0.41 0.00", "B 1.07 -2.58 0.00", "B -1.72 1.87 0.02", "N 3.51 -1.11 -0.01", "B -2.85 -0.25 0.02", "B -1.46 -2.32 0.00", "N 2.28 -3.22 -0.01", "N 0.89 3.11 0.00", "N -0.22 -3.08 0.00", "N 2.16 0.99 0.00", "N -2.92 1.17 0.02", "N -1.59 3.25 0.02", "B 3.55 -2.55 -0.01", "B -0.33 3.94 0.01"]}, {"charge": 1, "method": "HSE06", "net_spin_μB": 0, "structure": "One B lies 0.06 Å along the normal and 0.63 Å sideways from a site of N, with 1 N at 1.54 Å and 2 B at 1.69 and 1.83 Å. One H lies 0.27 Å sideways from a site of N, with 2 B at 1.38 Å. A site of B is empty. The sheet bends by 0.7 Å across the cell.", "Bader_charges_e": ["B +0.64", "H -0.63"], "one_electron_levels_in_the_gap_eV": {"HSE06": ["0.16: filled, 81% on B, 17% on N", "3.24: empty, 80% on B, 18% on N", "4.00: empty, 63% on B, 21% on N, 16% on H", "4.36: empty, 63% on B, 22% on H, 15% on N", "5.65: empty, 50% on B, 46% on N"], "r²SCAN+rVV10 with spin–orbit coupling": ["0.29 (×2): filled", "2.41 (×2): empty", "3.27 (×2): empty", "3.48 (×2): empty", "4.92 (×2): empty", "4.99 (×2): empty", "5.06 (×2): empty", "5.15 (×2): empty"]}, "charge_correction_eV": 0.86, "nearest_atoms": ["B -0.72 0.87 0.13", "H 1.11 -0.85 -0.18", "N -1.55 -0.42 0.16", "B 0.79 1.89 -0.06", "B 2.26 -0.09 -0.23", "B 0.98 -2.23 -0.15", "B -1.82 2.11 0.45", "B -1.55 -1.93 0.04", "N 0.78 3.37 0.01", "N -0.32 -2.74 -0.07", "N 2.18 -2.91 -0.22", "N 3.43 -0.81 -0.30", "N 2.11 1.29 -0.18", "B -2.94 0.08 0.38", "N -3.06 1.47 0.63", "N -1.72 3.53 0.37", "B 3.45 -2.24 -0.28", "B -0.44 4.18 0.17"], "next_states_found": [{"higher_by_eV": {"HSE06": 0.16}, "net_spin_μB": 0, "structure": "One H lies 1.38 Å along the normal and 1.23 Å sideways from a site of N, with 1 B at 1.19 Å. From it, that site's other neighbours are 2 B at 2.47 and 2.93 Å. Around a taken site of N, B–B has closed from 2.50 to 2.05 Å. A site of N is empty, and around it B–B is 2.00, 2.86 and 3.03 Å, against 2.50 Å in the perfect sheet. The two sites are 2.50 Å apart. The sheet bends by 0.3 Å across the cell."}]}, {"charge": 0, "method": "HSE06", "net_spin_μB": 1, "structure": "One B lies 0.50 Å along the normal and 0.79 Å sideways from a site of N, with 1 H at 1.21 Å, 1 N at 1.55 Å and 2 B at 1.77 and 2.01 Å. One H lies 1.51 Å along the normal and 0.65 Å sideways from a site of B, with 1 B at 1.21 Å. From it, that site's other neighbours are 1 N at 2.34 Å. A site of N is empty, and around it B–B is 1.97 Å, against 2.50 Å in the perfect sheet. The sheet bends by 0.3 Å across the cell.", "largest_moments_μB": ["B 0.32", "B 0.23", "B 0.16"], "Bader_charges_e": ["B +1.11", "H -0.61"], "one_electron_levels_in_the_gap_eV": {"HSE06": ["1.36: up, filled, 70% on B, 24% on N, 6% on H", "4.81: up, empty, 79% on B, 18% on N", "0.14: down, filled, 76% on N, 20% on B", "3.67: down, empty, 78% on B, 16% on N, 6% on H", "4.85: down, empty, 79% on B, 18% on N"], "r²SCAN+rVV10 with spin–orbit coupling": ["0.07: filled", "0.15: filled", "1.24: filled", "2.96: empty", "4.00: empty", "4.04: empty", "4.92: empty", "5.08: empty"]}, "nearest_atoms": ["B -0.01 -0.66 0.56", "H 0.18 -0.01 1.56", "B -1.46 2.21 0.04", "B 0.51 2.22 -0.03", "B 1.82 0.01 0.06", "N -1.49 -0.82 0.13", "B 0.69 -2.24 0.19", "N -2.71 1.43 0.09", "B -2.72 -0.04 0.11", "N 1.79 1.44 -0.03", "N 3.10 -0.71 0.12", "B -1.68 -2.23 -0.09", "N -0.47 -3.00 -0.16", "N 1.96 -2.92 0.20", "N -1.68 3.64 0.03", "N 0.73 3.64 -0.06", "B 3.18 -2.17 0.18", "B -0.47 4.40 -0.02"], "next_states_found": [{"higher_by_eV": {"HSE06": 0.18}, "net_spin_μB": 1, "structure": "One B lies 0.20 Å along the normal and 0.66 Å sideways from a site of N, with 1 H at 1.33 Å, 1 N at 1.56 Å and 2 B at 1.77 and 1.79 Å. One H lies 1.19 Å along the normal and 0.77 Å sideways from a site of N, with 2 B at 1.33 and 1.37 Å. A site of B is empty. A site of N is empty, and around it B–B is 1.97 Å, against 2.50 Å in the perfect sheet. The sheet bends by 0.4 Å across the cell."}, {"higher_by_eV": {"HSE06": 0.89}, "net_spin_μB": 1, "structure": "One B lies 0.56 Å sideways from a site of N, with 2 B at 1.63 and 1.70 Å and 1 N at 1.66 Å. One H lies 0.25 Å sideways from a site of N, with 2 B at 1.37 and 1.40 Å. A site of B is empty. The sheet bends by 0.6 Å across the cell."}]}, {"charge": -1, "method": "HSE06", "net_spin_μB": 0, "structure": "One B lies 0.47 Å along the normal and 0.55 Å sideways from a site of N, with 1 H at 1.23 Å, 2 B at 1.64 and 1.74 Å and 1 N at 1.74 Å. One H lies 1.67 Å along the normal and 0.59 Å sideways from a site of N, with 1 B at 1.23 Å. A site of B is empty. A site of N is empty, and around it B–B is 1.96 Å, against 2.50 Å in the perfect sheet. The sheet bends by 0.4 Å across the cell.", "Bader_charges_e": ["B +1.12", "H -0.56"], "one_electron_levels_in_the_gap_eV": {"HSE06": ["0.15 (×2): filled, 81% on N, 18% on B", "0.49: filled, 64% on N, 25% on B, 11% on H", "1.26: filled, 45% on N, 38% on B, 17% on H", "2.46: filled, 78% on B, 16% on N, 6% on H", "5.46: empty, 80% on B, 19% on N"], "r²SCAN+rVV10 with spin–orbit coupling": ["0.16 (×4): filled", "0.50 (×2): filled", "1.21 (×2): filled", "2.44 (×2): filled", "4.63 (×2): empty"]}, "charge_correction_eV": 0.93, "nearest_atoms": ["B 0.15 -0.63 0.67", "H 0.24 -0.29 1.85", "B 1.64 0.13 0.18", "B -1.51 2.29 0.04", "B 0.45 2.32 -0.04", "N -1.53 -0.74 0.25", "B 0.58 -2.20 0.45", "B -2.74 0.03 0.17", "N -2.77 1.51 0.12", "N 1.73 1.57 -0.02", "N 2.99 -0.61 0.22", "B -1.73 -2.15 0.10", "N -0.56 -2.97 0.10", "N -1.74 3.73 -0.02", "N 1.88 -2.87 0.38", "N 0.66 3.75 -0.13", "B 3.07 -2.07 0.30", "B -0.54 4.49 -0.10"]}], "lowest_neutral_shapes_of_the_search": [{"method": "r²SCAN+rVV10, roughly, in the small cell", "above_the_lowest_eV": 0.0, "net_spin_μB": 1, "structure": "One B lies 0.51 Å along the normal and 0.78 Å sideways from a site of B, with 1 H at 1.20 Å, 1 N at 1.56 Å and 1 B at 1.77 Å. One H lies 1.51 Å along the normal and 0.64 Å sideways from a site of B, with 1 B at 1.20 Å. A site of N is empty, and around it B–B is 2.55 Å, against 2.50 Å in the perfect sheet. A site of N is empty, and around it B–B is 2.02 Å, against 2.50 Å in the perfect sheet. The sheet bends by 0.2 Å across the cell."}, {"method": "r²SCAN+rVV10, roughly, in the small cell", "above_the_lowest_eV": 0.27, "net_spin_μB": 1, "structure": "One B lies 0.21 Å along the normal and 0.67 Å sideways from a site of N, with 1 H at 1.32 Å, 1 N at 1.59 Å and 2 B at 1.77 and 1.82 Å. One H lies 1.19 Å along the normal and 0.79 Å sideways from a site of N, with 2 B at 1.32 and 1.37 Å. A site of B is empty. A site of N is empty, and around it B–B is 2.02 Å, against 2.50 Å in the perfect sheet. The sheet bends by 0.2 Å across the cell."}, {"method": "r²SCAN+rVV10, roughly, in the small cell", "above_the_lowest_eV": 0.7, "net_spin_μB": 1, "structure": "One B lies 0.43 Å along the normal and 0.72 Å sideways from a site of B, with 1 N at 1.46 Å and 1 B at 1.75 Å. One H lies 1.09 Å along the normal and 0.46 Å sideways from a site of N, with 1 B at 1.21 Å. From it, that site's other neighbours are 1 B at 2.36 Å. A site of N is empty, and around it B–B is 2.06 Å, against 2.50 Å in the perfect sheet. The sheet bends by 0.3 Å across the cell."}, {"method": "r²SCAN+rVV10, roughly, in the small cell", "above_the_lowest_eV": 0.72, "net_spin_μB": 1, "structure": "One B lies 0.54 Å sideways from a site of N, with 2 B at 1.62 and 1.70 Å and 1 N at 1.70 Å. One H lies 0.26 Å sideways from a site of N, with 2 B at 1.38 and 1.41 Å. A site of B is empty."}], "run_times": ["r²SCAN+rVV10 single point in our DFT code (50 atoms): 9 s on 4 vCPUs (AMD EPYC).", "r²SCAN+rVV10 rough relaxations of the search, up to eight in turn, in our DFT code, 16 runs (49 atoms): 42 to 5,932 s each on 4 vCPUs (AMD EPYC 9755).", "relaxations with a learned potential, and not DFT (49 atoms): 3 s on one shared H100.", "r²SCAN+rVV10 single point in our DFT code, 7 runs (161 to 162 atoms): 28 to 161 s each on 16 vCPUs (AMD EPYC, AMD EPYC 9755, Intel Xeon 6975P-C).", "r²SCAN+rVV10 relaxation in our DFT code, 11 runs (161 atoms): 141 to 1,269 s each on 16 vCPUs (AMD EPYC 9755).", "HSE06 single point in our DFT code (162 atoms): 16 s on one H200.", "HSE06 relaxation in our DFT code, 15 runs (161 atoms): 14 to 178 s each on one H100.", "HSE06 search for a lower electronic state in our DFT code, 5 runs (161 atoms): 26 to 157 s each on one H100.", "r²SCAN+rVV10 search for a lower electronic state in our DFT code, 5 runs (161 atoms): 177 to 315 s each on 16 vCPUs (AMD EPYC 9755).", "screened hybrid single point in our DFT code (162 atoms): 33 s on one H200.", "screened hybrid single point with a search for a lower electronic state in our DFT code, 5 runs (161 atoms): 39 to 161 s each on one H100.", "rev-vdW-DF2 single point in our DFT code (162 atoms): 27 s on 16 vCPUs (AMD EPYC).", "rev-vdW-DF2 relaxation with a search for a lower electronic state in our DFT code, 5 runs (161 atoms): 145 to 752 s each on 16 vCPUs (AMD EPYC 9755).", "r²SCAN+rVV10 spin–orbit single point in our DFT code (162 atoms): 14 s on one H200.", "r²SCAN+rVV10 spin–orbit single point with a search for a lower electronic state in our DFT code, 5 runs (161 atoms): 14 to 34 s each on one H100."]}